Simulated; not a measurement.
{"formula": "BaAg2Zn2", "space_group": "P-1", "property": "orbital make-up of the electronic states", "method": {"name": "r²SCAN, with Löwdin's projections of the states", "program": "our DFT code", "known_error": "In our tests on 61 crystals, our DFT code and VASP agreed within 0.05 eV on a centre and 1 point on a share nine times in ten, but another choice of orbitals often changes a share by 10 to 60% of itself, and typically moves a centre by 0.1 eV, or by 0.3 for an early metal's d and 0.7 for a metal's p."}, "notes": ["Our DFT code projects the states on free atoms' orbitals, made orthogonal by Löwdin's method, and our own script averages over energy, so counts and shares are approximate.", "A shell's centre is the mean energy of the middle 80% of its filled states, over all its element's atoms, and its marks are the means around their 10% and 90% points. Its count includes its share of the bonds, so a formally empty shell has one too.", "In our tests against measurement (in arXiv:1505.05245 and arXiv:2007.11150), r²SCAN put the d states of Zn and Cd 1.6 to 3.2 eV too high.", "Energies are from the Fermi level, and states are counted down to −12 eV, or −17 for Ba 5p and Zn 3d. A shell may have gaps between its marks, so its centre is a mean and needn't be a level. Weight in a distant band can pull a mark far out, and the centre too.", "Densities of states are of both spins, and are converged to about 5%, except beside narrow peaks and in dips. Those at the Fermi level are averaged over about 0.1 eV, so beside a steep edge they take in its tail.", "The empty d shell of Ba is projected on for the shares, and not for the counts.", "The d shell of Ba is wide enough to take in part of the neighbours' states, so its weight at the Fermi level can be too high.", "These states are calculated without spin–orbit coupling, which would split Ba 5p."], "caution": "Some of these results are doubtful; see the notes after them.", "structure": {"cell": {"a": 6.497, "b": 6.31, "c": 7.304, "alpha": 65.02, "beta": 83.92, "gamma": 63.36}, "sites": [["Ba", "2i", 0.2465, 0.3545, 0.2455], ["Ag", "2i", 0.118, -0.0466, 0.7046], ["Ag", "2i", 0.3837, 0.2411, 0.7754], ["Zn", "2i", 0.1969, 0.9787, 0.0367], ["Zn", "2i", 0.3046, 0.7001, 0.4838]], "relaxed_in": "r²SCAN", "starting_structure": "a calculated one from the Alexandria database"}, "values": {"filled_shells": {"Ba 5p": {"electrons_per_atom": 6.0, "centre_eV": -14.12, "lower_mark_eV": -14.3, "upper_mark_eV": -14.0}, "Ag 4d": {"electrons_per_atom": 9.9, "centre_eV": -5.0, "lower_mark_eV": -6.0, "upper_mark_eV": -4.4}, "Zn 3d": {"electrons_per_atom": 10.0, "centre_eV": -7.56, "lower_mark_eV": -7.9, "upper_mark_eV": -7.0}}, "states_at_the_fermi_level_per_eV_per_atom": 0.49, "mean_states_per_eV_per_atom_in_ranges_from_the_fermi_level": {"−1.5 to 0 eV": 0.36, "−0.3 to 0 eV": 0.46, "0 to 0.3 eV": 0.48, "0 to 1.5 eV": 0.53}, "shares_at_the_fermi_level_percent": {"Ba 5d": 37, "Ag 4d": 3, "the rest": 60}, "states_at_the_fermi_level_per_eV_per_atom_of_its_element": {"Ba 5d": 0.91, "Ag 4d": 0.034, "Zn 3d": 0.006}}, "ground_state": {"method": "r²SCAN", "program": "our DFT code", "energy_above_hull_meV_per_atom": 71, "magnetic_order": "none"}, "notes_on_the_results": {"notes": ["Within 1.5 eV of the Fermi level the density of states, per eV and atom and averaged over about 0.1 eV, is highest (0.61) at +0.50 eV. Within 1.5 eV of the Fermi level it is lowest (0.28) at −1.20 eV.", "The rest of the states lies in shells that aren't named, such as most elements' outer s, or in no orbital, as between the atoms. At the Fermi level it is so large that the named shells are a poor description. Most metals' empty p shells aren't projected on, so their neighbours' counts and shares take in part of that weight.", "The remaining notes are on the crystal's structure and ground state.", "The crystal's relaxation moved far from the starting structure.", "Another structure of this formula, one from Alexandria in space group I4/mmm, lies 24 meV per atom below the crystal."]}, "run_times": {"this_property": ["Our DFT code, r²SCAN single point with density of states, 2 runs (10 atoms, 252 k-points, 1,560-point k-mesh for the density of states): 1.8 to 4.6 min each on 16 vCPUs (Intel Xeon).", "Of these, the runs added for the analysis of the shells (methods run: r²SCAN) used 29 vCPU-minutes.", "Of these, the runs added for the analysis of the Fermi level (methods run: r²SCAN) used 74 vCPU-minutes.", "A calculation may also rest on runs that weren't added for it."]}}